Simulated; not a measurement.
{"formula": "TmAlB4", "space_group": "Pbam", "property": "vacancy", "of": {"defect": "B vacancy", "site": ["B", "4h", 0.1142, 0.5473, 0.5], "charge": 0}, "method": {"name": "r²SCAN supercell, relaxed in a fixed cell", "program": "our DFT code", "known_error": "In 25 pure metals the vacancy's energy was 0.3 eV from the measured one on average and up to 1.1 eV off; no alloy or metallic compound was checked, and of magnetic compounds only two oxides, whose O vacancies were 0.3 and 0.9 eV too high."}, "notes": ["It is in a supercell of 96 atoms that repeats every 9.2 Å.", "Its cell was run without spin, so no moment was looked for.", "The 4f electrons of Tm are held in the core, so their moments are left out, and their number can't change beside a vacancy.", "In the compound the chemical potential of B is at most its element's, and wherever it is lower, the vacancy costs less by as much.", "An element's sites are numbered in the order in which the structure lists them.", "The remaining notes are on the crystal's structure and ground state.", "Tm is calculated as trivalent, with its 4f electrons held in the core, so their moment and levels are left out. Its PAW file is pslibrary's, regenerated with an added f projector that was set by agreement with VASP."], "values": {"formation_energy_with_its_atom_put_in_its_element_eV": 2.66, "the_same_with_no_atom_moved_eV": 3.05, "element_as": "α-rhombohedral B (space group R-3m)", "change_of_net_moment_without_4f_moments_muB": null}, "structure": {"cell": {"a": 5.906, "b": 11.448, "c": 3.515}, "sites": [["Tm", "4g", 0.1294, 0.1502, 0], ["Al", "4g", 0.1378, 0.4102, 0], ["B", "4h", 0.0262, 0.693, 0.5], ["B", "4h", 0.1142, 0.5473, 0.5], ["B", "4h", 0.133, 0.9693, 0.5], ["B", "4h", 0.2095, 0.8126, 0.5]], "relaxed_in": "r²SCAN", "starting_structure": "a calculated one from the Materials Project"}, "ground_state": {"method": "r²SCAN", "program": "our DFT code", "energy_above_hull_meV_per_atom": 0, "magnetic_order_without_4f_moments": "none"}, "notes_on_the_results": {"notes": ["Of the sites that DFT relaxed, the cheapest is B2. The energy with no atom moved is rough, since it adds the gain by relaxing as found on the relaxation's coarser k-points.", "Relaxing moves the nearest atoms: 3 B by 0.12 Å outwards on average.", "The final run's finer k-points lowered the vacancy's energy by 0.08 eV, which is included. A learned potential (PET-OMat) gave DFT its first guesses, and found no other low minimum by pushing the atoms around this vacancy. Also relaxed: B4, 0.23 eV higher (its largest move is Al's 0.20 Å); B1, 0.54 eV higher (its largest move is B's 0.19 Å); B3, 0.68 eV higher (its largest move is B's 0.17 Å). That comparison is only on the relaxation's coarser k-points."]}, "run_times": {"this_property": ["The learned potential PET-OMat, relaxations of a supercell with a vacancy (95 atoms, 4 defect positions): 37 s on 16 vCPUs (AMD EPYC).", "Our DFT code, r²SCAN relaxation in a fixed cell, 5 runs (16 k-points): from 40 s to 69 s (both of those: 95 atoms, 6 steps) on 16 vCPUs (Intel Xeon), summing to 4.0 min.", "Our DFT code, r²SCAN single point, 6 runs: from 13 s (95 atoms, 16 k-points) to 4.0 min (95 atoms, 150 k-points) on 16 vCPUs, summing to 6.5 min.", "Our DFT code, r²SCAN single point (24 atoms, 64 k-points): 29 s on 4 vCPUs (Intel Xeon).", "Together these used 3.0 vCPU-hours.", "Its runs, timed or not, include those on the perfect crystal, but not any shared ones behind its element's energy."]}}